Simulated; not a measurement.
{"formula": "Zn2V2O7", "space_group": "C2/c", "property": "point defect", "of": {"defect": "interstitial H"}, "method": {"name": "HSE06 supercell at one k-point, with the atoms held where r²SCAN left them after a search in PBEsol, and corrected for its size", "program": "VASP 6.6.1, with our DFT code for the band gap and the permittivities, and pydefect 0.10.1 for the correction", "known_error": "This sort of defect wasn't checked systematically, but donors' levels deeper than 0.1 eV were 0.3 eV from measured ones on average, and anion vacancies' 0.5 eV."}, "notes": ["Charges from +1 to −1 were calculated, in a supercell of 88 atoms whose images lie 10.1 Å apart. There, at one mean-value k-point, away from Γ, VASP relaxed eleven defect structures with PBEsol, and then, with r²SCAN, the best at each charge that the defect held. A relaxation stops, often at its first step in the second functional, once it is predicted to gain under 4 meV more in the first or 8 meV in the second, and that gain is counted. One that runs out of steps may have up to 50 meV left. The size correction (after Kumagai and Oba) uses a static permittivity of 8.7 to 10.6 by axis.", "Only its likeliest places were calculated, so a lower one may have been missed.", "The remaining notes are on the crystal's structure and ground state.", "In our tests on thirteen oxides of pentavalent V, the gap in r²SCAN was from 13% narrower than the measured one to 30% wider, and more often wider."], "caution": "Some of these results are doubtful; see the notes after them.", "values": {"stable_charges": null, "transition_levels": null}, "structure": {"cell": {"a": 7.47, "b": 8.262, "c": 10.1, "beta": 111.62}, "sites": [["Zn", "8f", 0.1773, 0.0744, 0.4791], ["V", "8f", 0.2436, 0.255, 0.7936], ["O", "4e", 0, 0.6879, 0.25], ["O", "8f", 0.1108, 0.096, 0.105], ["O", "8f", 0.2156, 0.2703, 0.3618], ["O", "8f", 0.2169, 0.4163, 0.1143]], "relaxed_in": "r²SCAN", "starting_structure": "a calculated one from the Materials Project"}, "ground_state": {"method": "r²SCAN", "program": "our DFT code", "energy_above_hull_meV_per_atom": 0, "magnetic_order": "none"}, "notes_on_the_results": {"notes": ["VASP then ran HSE06 on three of the defect's structures and on the perfect cell, with the atoms held. Those are the states that were stable in r²SCAN or might become so, and the hybrid hasn't tested any other charge. The valence-band top is the perfect cell's highest level, moved by r²SCAN's step from its k-point to the true top, and the gap of 4.0 eV is HSE06's by our DFT code.", "Its levels in HSE06 aren't settled, since not every run finished soundly.", "Counting from the valence-band top, the study from r²SCAN's energies, in the same gap, has (+1/0) at 2.73 eV.", "These further numbers aren't settled. By HSE06's own states, at +1 and 0, (+1/0) lies 1.63 eV below the conduction-band bottom."]}, "run_times": {"this_property": ["Our DFT code, r²SCAN single point (22 atoms, 30 k-points): 11 s on 4 vCPUs (AMD EPYC).", "Our DFT code, HSE06 single point with band energies (22 atoms, 30 k-points, bands at 2 k-points): 1.9 min on 16 vCPUs (AMD EPYC).", "Our DFT code, r²SCAN single point with band energies (22 atoms, 75 k-points, bands at 4 k-points): 13 s on 4 vCPUs (AMD EPYC).", "Our DFT code, r²SCAN DFPT Γ-point phonons, permittivity and Born charges with their ground state (22 atoms, 48 k-points, further k-points of its own for the field's response): 45 s on 16 vCPUs (AMD EPYC).", "pydefect, finite-size charge corrections, 13 runs: 2 to 3 s each on 4 vCPUs (Intel Xeon), summing to 27 s.", "Its runs, timed or not, include those on the perfect crystal, and the semilocal search for the defect's structures."]}}